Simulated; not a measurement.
{"formula": "RbZn2NpCl8", "space_group": "R-3", "property": "electric field gradients and quadrupole couplings", "method": {"name": "r²SCAN+U (U = 1 eV on Np)", "program": "dft", "known_error": "In our tests on 74 crystals, none a known magnet or with a U, 83 quadrupole couplings lay typically 10% from the measured ones, but small ones can be far off, and in four salts with nearly degenerate d orbitals Fe's Mössbauer splittings were mostly 1.6 to 3 times too large."}, "notes": ["The gradients are for atoms at rest. Vzz is the tensor's principal value of largest size. A coupling is the size of eQVzz/h, for the isotope's tabulated quadrupole moment Q (Stone, IAEA, INDC(NDS)-0833, 2021). A site's number counts its element's sites in the structure's order.", "Spin–orbit coupling is left out, which can move the gradients at and beside Np. In our tests it moved some heavy elements' by next to nothing, and Bi's in Bi₂Se₃ by over half.", "The gradients are those of the magnetic state, whose order, uneven filling of the orbitals or slight distortion can give a site a gradient or an asymmetry that the structure's symmetry forbids. Where it makes a site's atoms differ, the largest is given. An NQR line leaves out the hyperfine field of that order, which would split it.", "The remaining notes are on the crystal's structure and ground state.", "The ground state's moments on neptunium are the spins alone, without the orbital moments that spin–orbit coupling brings. The real moments on neptunium, and their order, may be quite different, or they may vanish.", "r²SCAN+U can choose the wrong magnetic order, or give one to a crystal that really has none."], "caution": "The crystal's structure or ground state is in some doubt; see the notes after the results.", "values": {"sites": {"Rb": {"Vzz_1e21_V_per_m2": 1.81, "asymmetry": 0.0, "isotope": "87Rb", "quadrupole_coupling_size_MHz": 5.84, "highest_NQR_line_MHz": 2.92}, "Zn": {"Vzz_1e21_V_per_m2": -4.92, "asymmetry": 0.0, "isotope": "67Zn", "quadrupole_coupling_size_MHz": 14.5, "highest_NQR_line_MHz": 4.35}, "Np": {"Vzz_1e21_V_per_m2": null}, "Cl1": {"Vzz_1e21_V_per_m2": 13.3, "asymmetry": 0.0, "Vzz_axis": "along c (towards a neighbouring Zn)", "isotope": "35Cl", "quadrupole_coupling_size_MHz": 26.3, "highest_NQR_line_MHz": 13.1}, "Cl2": {"Vzz_1e21_V_per_m2": 9.73, "asymmetry": 0.48, "Vzz_axis": "at 13° to its shortest bond (to Zn)", "isotope": "35Cl", "quadrupole_coupling_size_MHz": 19.2, "highest_NQR_line_MHz": 9.96}}}, "structure": {"cell": {"a": 6.436, "c": 28.526}, "sites": [["Rb", "3a", 0, 0, 0], ["Zn", "6c", 0, 0, 0.255], ["Np", "3b", 0, 0, 0.5], ["Cl", "6c", 0, 0, 0.3315], ["Cl", "18f", 0.0051, 0.3473, 0.558]], "relaxed_in": "r²SCAN+U (U = 1 eV on Np)", "starting_structure": "a calculated one from the Alexandria database"}, "ground_state": {"method": "r²SCAN+U", "program": "dft", "energy_above_hull_meV_per_atom": 47, "magnetic_order": "ferromagnetic", "kind_of_order_is_decided_in_this_method": false}, "notes_on_the_results": {"notes": ["In 10²¹ V/m², Vzz comes out as −13.2 (asymmetry 0.00) at Np. That isn't given as a value, since the f shell may be partly filled, and this calculation can't be relied on for which of its orbitals are filled.", "By Löwdin's projections, Cl1's p orbital along the axis of Vzz holds 1.77 electrons, and the two across it 1.96 each on average; Cl2's p orbital along the axis of Vzz holds 1.77 electrons, and the two across it 1.89 each on average. These counts move charge from anions to cations, so they compare only between sites with like neighbours, and to about 0.03 electron. In our tests an imbalance of under 0.2 electron followed the gradient poorly.", "The remaining notes are on the crystal's structure and ground state.", "The magnetic order is undecided, since the lowest states are too close to rank with confidence.", "The electrons with a U may settle in several states, and this is the lowest that a search found in this cell."]}, "run_times": {"this_property": ["r²SCAN+U single point with electric field gradients (12 atoms, 200 k-points, spin-polarised): 25 s on 16 vCPUs (Intel Xeon).", "r²SCAN+U single point (12 atoms, 200 k-points, spin-polarised): 26 s on 16 vCPUs (Intel Xeon).", "Together these used 14 vCPU-minutes."]}}